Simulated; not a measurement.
{"subject": "A step of wet etching: the Si–H bond of Si(OSiH₃)₃–H, attacked in water by HF with acetic acid, with 3 further water molecules", "context": "The cluster is a free molecule that stands for one site of silicon's native oxide, with no lattice to hold it. The etchant is met in HF diluted with acetic acid. Clusters and etchants are crossed systematically, so this needn't be a workable etch, and one step's rate isn't a film's etch rate.", "cluster_smiles": "[SiH3]O[Si:1](O[SiH3])(O[SiH3])[H:2]", "etchant_smiles": "[FH:3].CC(O)=O", "numbered_atoms": "1 is the centre, 2 leaves it, and 3 or an atom like it attacks. Protons on N, O, S and halogens are free to move, so the names are of the starting forms.", "total_charge": 0, "method": {"search": "A learned potential (OrbMol-v2), with a correction for the solvent that we fitted to DFT, searched at random for the complexes, intermediates and saddles, with protons passing directly or by way of the other molecules. It kept only paths on which the named etchant breaks the named bond, though a water may bind the centre too, and which leave the cluster's other bonds whole. So an attack by another of the molecules, on another bond or on a capping group may be faster. Most of that search ran on a quicker network that we taught to copy the potential, which then refined the lowest. All structures are closed shells, so no path by way of radicals, or of the solid's own electrons and holes, was searched.", "structures_and_vibrations": "B3LYP-D4 in PySCF, in a C-PCM continuum of water with SMD's radii (but at least 2 Å for metals), then converged the lowest candidates, followed each saddle downhill to both its ends by relaxations in short steps, and gave the vibrations, by differences of its forces. Its basis is def2-SVP on H to F, and def2-TZVP on heavier atoms without the main groups' f functions, with diffuse functions on N, chalcogens and halogens. Every structure, vibration and energy here is from DFT or beyond. ", "energies": "Final energies are single points by PySCF, in the def2-TZVPD basis with density fitting, in SMD's continuum of water at 25 °C, with SMD18's radii for Br and I and at least 2 Å for each metal. Elements past Kr have def2's scalar-relativistic core potentials, and there is no other relativity, no spin–orbit coupling and no counterpoise correction. The second continuum is C-PCM, with 1.2 times the van der Waals radii (1.32 Å for H, and at least 2.4 Å for metals) and no surface tensions. The values in a vacuum are on the same structures. There most ions with two or more negative charges don't bind their last electrons, which only the basis holds in. CCSD(T) is a composite estimate of its basis limit in a vacuum, with ωB97M-V's solvation energy added: Hartree–Fock in quadruple zeta, MP2's correlation extrapolated from triple and quadruple zeta (both by PySCF), and Psi4's DLPNO-CCSD(T) less its local MP2 in triple zeta, with its normal cut-offs, but for a tight one on pairs and looser ones on triples. The bases are jun-cc-pV(n+d)Z for H, B to F and Al to Cl, cc-pwCVnZ for the d block, and aug-cc-pwCVnZ less its highest diffuse shell for the heavier p block, with core potentials from Cu on. The d block's outer cores and the heavier p block's d shells are correlated, and other cores are frozen. On 14 small reactions of ours, the local approximation was 0.014 eV (0.6% of their mean size) from canonical CCSD(T) on average, and at most 0.04 eV (3%), and bound every complex a little too weakly.", "charges_and_bond_orders": "Charges, Wiberg's bond orders (both in intrinsic atomic orbitals) and frontier levels are ωB97M-V's in SMD. Atoms are numbered by their lines in that point's own structure, and angles are in degrees.", "free_energies": "A free energy adds to each method's energy the zero-point and thermal terms of a rigid rotor and harmonic oscillator, with Grimme's free-rotor entropy for soft modes, at 1 mol/L. Each state is the lowest arrangement that was found for it, with no symmetry number or entropy of conformers, so values are for one bond. Changes of conformer and of hydrogen bonds, the moves of protons away from an intermediate's centre or within the reactants' and products' complexes, and a metal's uptake of water are all taken to be fast.", "barriers_and_rates": "The barrier is the largest rise in free energy along the path, from the separate reactants, their complex, or any intermediate that is reached before that rise's top. B3LYP-D4, with estimated thermal terms, judges which minima off the path are so reached. But where such a minimum seemed deep enough to raise the barrier, and its way in lay within about 30 kJ/mol of that top, ωB97M-V at 25 °C settles it for all methods. Every method's barrier is along the path that is lowest by ωB97M-V, which needn't be its own lowest. Rates are Eyring's, with no tunnelling or recrossing. The continuum is that of pure water at 25 °C at every temperature, which is a rough stand-in for a hot or concentrated bath, and its own entropy is counted in the energy. Bringing molecules together costs a gas's entropy here, so a barrier from the separate reactants probably grows too fast with temperature, by roughly 15 kJ/mol in 100 K, and these rates give no reliable activation energy."}, "known_errors": "These calculations missed their check against measurements, in every method. On 31 measured rates of molecules in water, ωB97M-V's barriers are 13 kJ/mol (17%) off on average, which is over a hundredfold in rate. It orders 49 of 53 clearly different pairs of molecules' rates rightly, but its differences are about as far off as the measured ones are large. Against 19 etch rates of Si, Ge and their compounds, each taken as one site's barrier, it's 27 kJ/mol (30%) off, and orders only 16 of 21 clear pairs rightly, so it doesn't predict selectivities. Its 22 activation energies are 30 kJ/mol (51%) too low on average. No molecule tested an oxidation, fluoride's attack on Si, or any bond of Si or Ge but Si–O, and nothing tested HfO₂, ZrO₂, a low-k film or any III–V compound but AlN. For Si–Si and Si–H bonds, ωB97M-V's barriers are 4 kJ/mol (5%) off on average against five etch rates of silicon, in baths with no oxidant. In our own tests, three new searches in place of the one, with an earlier and less thorough way of following them up, moved 102 barriers by 4 kJ/mol (6%) on average, 13 of them by over 10, and by at most 26. Converging and vibrating the structures again in a triple-zeta basis on every atom moved 21 smaller cases' barriers by 1.2 kJ/mol (1.4%) on average, and by at most 4. The forces leave out the grid's response. Adding it, on a finer grid, moved 34 structures' free energies by 0.3 kJ/mol on average (0.4% of a typical barrier), and by at most 3.", "separate_reactants": {"about": "The zero of every level is the cluster alone at 1 mol/L, and the etchant together with its waters at 1 mol/L, each in the continuum. That leaves out the coming together of C₂H₄O₂ and HF from a dilute bath, whose free energy is +5 kJ/mol by ωB97M-V at 1 mol/L, from three waters round each.", "cluster": {"centre": "Si3", "centre's_charge": 1.69, "centre's_neighbours": [{"atoms": "Si3–H11", "group": "H, which leaves", "length_ang": 1.463, "bond_order": 0.85, "charge": -0.19}, {"atoms": "Si3–O2", "group": "O(Si)", "length_ang": 1.627, "bond_order": 0.73, "charge": -1.02, "hydrogen_bonds_accepted": 0, "angle_from_the_leaving_atom": 109}, {"atoms": "Si3–O4", "group": "O(Si)", "length_ang": 1.628, "bond_order": 0.73, "charge": -1.02, "hydrogen_bonds_accepted": 0, "angle_from_the_leaving_atom": 109}, {"atoms": "Si3–O6", "group": "O(Si)", "length_ang": 1.628, "bond_order": 0.73, "charge": -1.02, "hydrogen_bonds_accepted": 0, "angle_from_the_leaving_atom": 109}], "highest_filled_eV": -10.949, "lowest_empty_eV": 0.882}, "etchant_with_its_waters": {"molecules": "C₂H₄O₂ + HF + 3 H₂O", "highest_filled_eV": -10.749}}, "mechanism": "associative: the centre takes a new group, and the bond breaks afterwards", "lowest_path_found": [{"point": "the reactants' complex", "molecules": "Si₄H₁₀O₃ + C₂H₄O₂ + HF + 3 H₂O", "free_energy_at_25_C_kJ_per_mol": {"ωB97M-V": 30.8, "PBE0-D3(BJ)": 32.1, "r²SCAN-D4": 32.9, "LC-ωPBE-D3(BJ)": 29.3, "ωB97M-V in C-PCM": 36.6}, "energy_without_thermal_terms_by_ωB97M-V_kJ_per_mol": -32.3, "centre": "Si3", "centre's_charge": 1.69, "centre's_neighbours": [{"atoms": "Si3–H8", "group": "H, which leaves", "length_ang": 1.468, "bond_order": 0.84, "charge": -0.2}, {"atoms": "Si3–O2", "group": "O(Si)", "length_ang": 1.619, "bond_order": 0.74, "charge": -1.01, "hydrogen_bonds_accepted": 0, "angle_from_the_leaving_atom": 111}, {"atoms": "Si3–O4", "group": "O(Si)", "length_ang": 1.639, "bond_order": 0.71, "charge": -1.0, "hydrogen_bonds_accepted": 1, "angle_from_the_leaving_atom": 109}, {"atoms": "Si3–O6", "group": "O(Si)", "length_ang": 1.619, "bond_order": 0.75, "charge": -1.01, "hydrogen_bonds_accepted": 0, "angle_from_the_leaving_atom": 109}], "imaginary_modes_counted_as_real_per_cm": ["3i"]}, {"point": "saddle 1", "what": "Between the two ends of its descents, Si3–F9 forms.", "unstable_mode_per_cm": "110i", "that_mode_mostly_changes": ["Si3–F9"], "free_energy_at_25_C_kJ_per_mol": {"ωB97M-V": 63.1, "PBE0-D3(BJ)": 63.8, "r²SCAN-D4": 55.3, "LC-ωPBE-D3(BJ)": 63.6, "ωB97M-V in C-PCM": 71.2}, "energy_without_thermal_terms_by_ωB97M-V_kJ_per_mol": -4.9, "centre": "Si3", "centre's_charge": 1.65, "centre's_neighbours": [{"atoms": "Si3–H8", "group": "H, which leaves", "length_ang": 1.459, "bond_order": 0.85, "charge": -0.19}, {"atoms": "Si3–O2", "group": "O(Si)", "length_ang": 1.668, "bond_order": 0.65, "charge": -1.02, "hydrogen_bonds_accepted": 0, "angle_from_the_leaving_atom": 103}, {"atoms": "Si3–O4", "group": "O(Si)", "length_ang": 1.632, "bond_order": 0.73, "charge": -1.0, "hydrogen_bonds_accepted": 0, "angle_from_the_leaving_atom": 117}, {"atoms": "Si3–O6", "group": "O(Si)", "length_ang": 1.666, "bond_order": 0.67, "charge": -0.99, "hydrogen_bonds_accepted": 1, "angle_from_the_leaving_atom": 119}, {"atoms": "Si3–F9", "group": "F", "length_ang": 2.295, "bond_order": 0.18, "charge": -0.63, "hydrogen_bonds_accepted": 2, "angle_from_the_leaving_atom": 74}]}, {"point": "intermediate 1", "what": "an adduct", "molecules": "Si₄H₁₀O₃F⁻ + C₂H₄O₂ + H₃O⁺ + 2 H₂O", "free_energy_at_25_C_kJ_per_mol": {"ωB97M-V": 47.2, "PBE0-D3(BJ)": 53.7, "r²SCAN-D4": 42.0, "LC-ωPBE-D3(BJ)": 49.8, "ωB97M-V in C-PCM": 59.0}, "energy_without_thermal_terms_by_ωB97M-V_kJ_per_mol": -33.4, "centre": "Si3", "centre's_charge": 1.63, "centre's_neighbours": [{"atoms": "Si3–H8", "group": "H, which leaves", "length_ang": 1.475, "bond_order": 0.82, "charge": -0.23}, {"atoms": "Si3–O2", "group": "O(Si)", "length_ang": 1.694, "bond_order": 0.64, "charge": -0.98, "hydrogen_bonds_accepted": 1, "angle_from_the_leaving_atom": 122}, {"atoms": "Si3–O4", "group": "O(Si)", "length_ang": 1.749, "bond_order": 0.55, "charge": -1.01, "hydrogen_bonds_accepted": 1, "angle_from_the_leaving_atom": 91}, {"atoms": "Si3–O6", "group": "O(Si)", "length_ang": 1.659, "bond_order": 0.7, "charge": -1.0, "hydrogen_bonds_accepted": 0, "angle_from_the_leaving_atom": 122}, {"atoms": "Si3–F9", "group": "F", "length_ang": 1.821, "bond_order": 0.4, "charge": -0.62, "hydrogen_bonds_accepted": 1, "angle_from_the_leaving_atom": 85}]}, {"point": "saddle 2", "what": "Between the two ends of its descents, Si3–H8 breaks and H31 moves from O14 to H8.", "unstable_mode_per_cm": "852i", "that_mode_mostly_changes": ["O14–H31", "H8–H31"], "free_energy_at_25_C_kJ_per_mol": {"ωB97M-V": 80.9, "PBE0-D3(BJ)": 76.9, "r²SCAN-D4": 63.7, "LC-ωPBE-D3(BJ)": 82.7, "ωB97M-V in C-PCM": 94.1}, "energy_without_thermal_terms_by_ωB97M-V_kJ_per_mol": 14.9, "centre": "Si3", "centre's_charge": 1.84, "centre's_neighbours": [{"atoms": "Si3–H8", "group": "H, which leaves", "length_ang": 1.824, "bond_order": 0.32, "charge": -0.31}, {"atoms": "Si3–O2", "group": "O(Si)", "length_ang": 1.644, "bond_order": 0.71, "charge": -1.01, "hydrogen_bonds_accepted": 0, "angle_from_the_leaving_atom": 84}, {"atoms": "Si3–O4", "group": "O(Si)", "length_ang": 1.644, "bond_order": 0.71, "charge": -1.01, "hydrogen_bonds_accepted": 0, "angle_from_the_leaving_atom": 86}, {"atoms": "Si3–O6", "group": "O(Si)", "length_ang": 1.658, "bond_order": 0.68, "charge": -1.0, "hydrogen_bonds_accepted": 1, "angle_from_the_leaving_atom": 86}, {"atoms": "Si3–F9", "group": "F", "length_ang": 1.673, "bond_order": 0.54, "charge": -0.62, "hydrogen_bonds_accepted": 0, "angle_from_the_leaving_atom": 178}], "other_changing_bonds": [{"atoms": "H8–H31", "length_ang": 1.031, "bond_order": 0.37}, {"atoms": "O14–H31", "length_ang": 1.198, "bond_order": 0.44}], "other_imaginary_modes_counted_as_real_per_cm": ["22i"]}, {"point": "the products' complex", "molecules": "Si₄H₉O₃F + C₂H₄O₂ + H₂ + 3 H₂O", "free_energy_at_25_C_kJ_per_mol": {"ωB97M-V": -70.8, "PBE0-D3(BJ)": -56.6, "r²SCAN-D4": -70.7, "LC-ωPBE-D3(BJ)": -65.3, "ωB97M-V in C-PCM": -64.9}, "energy_without_thermal_terms_by_ωB97M-V_kJ_per_mol": -114.5, "centre": "Si3", "centre's_charge": 2.0, "centre's_neighbours": [{"atoms": "Si3–H8", "group": "H₂, which leaves", "length_ang": 3.512, "bond_order": 0, "charge": -0.0}, {"atoms": "Si3–O2", "group": "O(Si)", "length_ang": 1.603, "bond_order": 0.76, "charge": -1.01, "hydrogen_bonds_accepted": 0}, {"atoms": "Si3–O4", "group": "O(Si)", "length_ang": 1.6, "bond_order": 0.77, "charge": -1.01, "hydrogen_bonds_accepted": 0}, {"atoms": "Si3–O6", "group": "O(Si)", "length_ang": 1.616, "bond_order": 0.74, "charge": -1.0, "hydrogen_bonds_accepted": 1}, {"atoms": "Si3–F9", "group": "F", "length_ang": 1.608, "bond_order": 0.63, "charge": -0.58, "hydrogen_bonds_accepted": 0}]}], "barrier": {"at_25_C_kJ_per_mol": {"ωB97M-V": 80.9, "PBE0-D3(BJ)": 76.9, "r²SCAN-D4": 63.7, "LC-ωPBE-D3(BJ)": 82.7, "ωB97M-V in C-PCM": 94.1}, "range_over_the_methods_kJ_per_mol": 30.4, "that_range_as_percent_of_ωB97M-V's_barrier": 38, "by_ωB97M-V_it_runs": "from the separate reactants to saddle 2", "its_parts_by_ωB97M-V_kJ_per_mol": {"energy_in_a_vacuum": 31.6, "the_continuum": -16.7, "zero_point_energy": 1.7, "thermal_enthalpy": -2.4, "minus_T_times_entropy": 66.7}, "the_same_rise_by_the_structures'_B3LYP-D4_kJ_per_mol": 99.6}, "rates": [{"celsius": 25, "barrier_by_ωB97M-V_kJ_per_mol": 80.9, "log10_of_the_rate_per_second_with_1_mol_per_L_of_etchant_with_its_parts_together": {"ωB97M-V": -1.4, "PBE0-D3(BJ)": -0.7, "r²SCAN-D4": 1.6, "LC-ωPBE-D3(BJ)": -1.7, "ωB97M-V in C-PCM": -3.7}}, {"celsius": 80, "barrier_by_ωB97M-V_kJ_per_mol": 92.9, "log10_of_the_rate_per_second_with_1_mol_per_L_of_etchant_with_its_parts_together": {"ωB97M-V": -0.9, "PBE0-D3(BJ)": -0.3, "r²SCAN-D4": 1.7, "LC-ωPBE-D3(BJ)": -1.1, "ωB97M-V in C-PCM": -2.8}}], "net_reaction": {"about": "That bond's reaction with the neutral reagent, between separate molecules in the continuum with no explicit water, each at 1 mol/L but for water, which is pure. Against eight measured equilibria, ωB97M-V's net reactions are 28 kJ/mol (109%) too favourable for the four in which HF replaces a borate's OH, and 6 (47%) off on average for the rest. Against the NBS tables (Wagman et al., J. Phys. Chem. Ref. Data 11, Suppl. 2, 1982), ωB97M-V in SMD hydrates a lone HF 14 kJ/mol (43%) too weakly, and a water 4 kJ/mol (16%) too strongly, which by itself makes the side with HF too high.", "smiles": "F + [SiH3]O[SiH](O[SiH3])O[SiH3] >> F[Si](O[SiH3])(O[SiH3])O[SiH3] + [H][H]", "free_energy_at_25_C_kJ_per_mol": {"ωB97M-V": -117.5, "PBE0-D3(BJ)": -108.8, "r²SCAN-D4": -126.5, "LC-ωPBE-D3(BJ)": -111.9, "CCSD(T)": -118.0, "ωB97M-V in C-PCM": -123.5}, "energy_without_thermal_terms_by_ωB97M-V_kJ_per_mol": -113.9}, "starts_in_the_search": 8007, "series": ["Si–H, with SiH₃ or OSiH₃ on the centre, in which what changes is the number of OSiH₃ groups on the centre", "Si(OSiH₃)₃–H with each etchant"], "structures_ang": {"the separate cluster": ["Si 1.276 -0.475 -2.249", "O 0.045 0.480 -1.705", "Si -1.075 0.769 -0.561", "O -0.399 1.595 0.669", "Si 0.950 1.862 1.581", "O -1.669 -0.642 -0.009", "Si -1.509 -1.902 1.044", "H 1.302 -1.741 -1.478", "H 2.558 0.246 -2.074", "H 1.051 -0.760 -3.684", "H -2.163 1.560 -1.137", "H 2.108 1.162 0.973", "H 0.714 1.347 2.949", "H 1.207 3.319 1.628", "H -1.102 -3.111 0.291", "H -2.815 -2.134 1.702", "H -0.480 -1.574 2.061"], "the reactants' complex": ["Si -1.994 -0.439 -3.567", "O -1.523 0.345 -2.202", "Si -1.338 1.614 -1.213", "O -1.742 1.157 0.309", "Si -2.400 -0.142 1.111", "O 0.194 2.138 -1.218", "Si 1.776 1.853 -1.591", "H -2.212 2.723 -1.616", "F 3.827 1.167 2.544", "C 0.441 -2.530 -1.480", "C 0.638 -1.938 -0.117", "O 0.508 -2.807 0.867", "O 0.876 -0.745 0.066", "O 1.471 0.567 2.343", "O -0.265 2.645 2.295", "O 0.714 -1.882 3.314", "H -2.937 0.412 -4.332", "H -2.660 -1.703 -3.178", "H -0.802 -0.733 -4.394", "H -1.687 -0.286 2.396", "H -2.262 -1.367 0.295", "H -3.835 0.133 1.359", "H 2.561 1.664 -0.354", "H 1.899 0.674 -2.478", "H 2.278 3.052 -2.304", "H 2.857 0.927 2.444", "H 0.769 -1.827 -2.254", "H -0.631 -2.747 -1.611", "H 0.983 -3.483 -1.567", "H -0.834 2.296 1.581", "H 1.270 0.109 1.486", "H 0.873 1.360 2.370", "H 1.442 -2.313 3.788", "H 0.131 3.450 1.928", "H 0.999 -0.946 3.191", "H 0.613 -2.396 1.789"], "saddle 1": ["Si -4.258 0.512 -1.983", "O -2.948 0.271 -1.034", "Si -1.373 0.690 -0.676", "O -0.486 -0.391 -1.516", "Si -0.499 -1.974 -1.965", "O -1.391 0.350 0.954", "Si -2.698 0.114 1.968", "H -1.306 2.083 -1.106", "F 0.719 1.430 -0.091", "C 4.012 -1.433 -1.782", "C 2.945 -0.840 -0.910", "O 2.585 0.370 -1.234", "O 2.440 -1.478 0.026", "O 0.824 -0.813 1.875", "O 1.856 0.844 3.470", "O 1.146 2.943 1.977", "H -4.231 1.875 -2.573", "H -4.283 -0.487 -3.080", "H -5.480 0.359 -1.158", "H -0.609 -2.845 -0.770", "H -1.642 -2.243 -2.871", "H 0.770 -2.251 -2.675", "H -2.137 0.075 3.337", "H -3.372 -1.168 1.667", "H -3.651 1.239 1.838", "H 1.642 1.699 2.997", "H 4.432 -2.335 -1.322", "H 3.554 -1.699 -2.749", "H 4.800 -0.693 -1.980", "H 1.781 0.763 -0.689", "H 1.464 -1.015 1.097", "H 0.035 -0.326 1.496", "H 1.295 -0.158 2.540", "H 2.824 0.796 3.505", "H 0.937 2.406 1.164", "H 0.302 3.331 2.255"], "intermediate 1": ["Si 0.986 -0.470 -2.214", "O 0.051 -0.198 -0.865", "Si -1.173 -1.126 -0.151", "O -1.709 0.222 0.825", "Si -2.773 1.441 0.551", "O -2.578 -1.229 -1.027", "Si -3.190 -2.199 -2.208", "H -0.936 -1.930 1.062", "F -0.493 -2.558 -1.047", "C 2.395 3.697 0.632", "C 1.948 2.284 0.420", "O 2.707 1.313 0.490", "O 0.667 2.163 0.138", "O -0.039 0.052 2.949", "O 2.059 -0.844 1.822", "O 1.668 -3.054 0.560", "H 2.049 -1.466 -1.959", "H 1.615 0.834 -2.527", "H 0.152 -0.893 -3.361", "H -2.580 2.048 -0.792", "H -2.547 2.484 1.583", "H -4.179 0.974 0.657", "H -3.273 -3.610 -1.758", "H -4.558 -1.708 -2.500", "H -2.380 -2.126 -3.448", "H 0.924 -3.004 -0.083", "H 1.729 4.191 1.355", "H 2.307 4.243 -0.322", "H 3.432 3.726 0.982", "H 0.166 0.930 3.307", "H 0.421 1.222 -0.122", "H 1.197 -0.525 2.305", "H 2.305 -0.101 1.188", "H -0.709 0.205 2.231", "H 2.450 -3.276 0.031", "H 1.889 -1.711 1.297"], "saddle 2": ["Si -1.512 -2.978 -2.699", "O -0.294 -1.868 -2.838", "Si 0.175 -0.537 -1.994", "O 0.914 -0.708 -0.536", "Si 2.475 -0.742 0.004", "O -0.452 0.944 -2.397", "Si -1.980 1.514 -2.705", "H -1.386 -0.802 -1.090", "F 1.583 -0.305 -2.867", "C 1.431 -0.960 4.437", "C 0.589 -0.355 3.355", "O -0.339 -0.956 2.810", "O 0.937 0.878 3.044", "O -1.838 0.085 0.903", "O 1.046 2.905 -0.983", "O -0.391 2.265 1.199", "H -1.478 -3.633 -1.369", "H -2.835 -2.345 -2.904", "H -1.277 -3.989 -3.756", "H 3.300 -1.661 -0.816", "H 3.062 0.620 -0.035", "H 2.451 -1.232 1.399", "H -1.814 2.783 -3.448", "H -2.729 0.534 -3.525", "H -2.708 1.768 -1.441", "H -1.428 0.999 0.901", "H 1.121 -1.992 4.636", "H 2.489 -0.933 4.133", "H 1.336 -0.354 5.351", "H 1.975 2.639 -0.900", "H -1.571 -0.399 -0.160", "H -1.293 -0.386 1.602", "H 0.657 2.272 -1.620", "H 0.168 2.536 0.418", "H -0.766 3.081 1.564", "H 0.380 1.311 2.327"], "the products' complex": ["Si -1.468 -2.215 2.535", "O -1.067 -0.877 1.650", "Si -0.419 0.579 1.473", "O 1.149 0.520 1.161", "Si 2.741 0.848 1.462", "O -1.188 1.407 0.317", "Si -2.624 1.493 -0.528", "H 0.836 3.858 1.422", "F -0.622 1.375 2.856", "C -1.843 -2.799 -1.111", "C -0.609 -1.975 -1.336", "O 0.510 -2.324 -0.957", "O -0.836 -0.853 -1.985", "O 0.723 2.978 -1.276", "O 1.186 0.616 -2.605", "O 2.946 -1.139 -1.453", "H -0.546 -3.314 2.176", "H -2.860 -2.584 2.203", "H -1.350 -1.899 3.977", "H 2.843 1.631 2.715", "H 3.286 1.628 0.331", "H 3.464 -0.433 1.610", "H -3.442 2.565 0.085", "H -2.303 1.840 -1.926", "H -3.336 0.201 -0.438", "H 1.469 3.355 -0.785", "H -1.627 -3.652 -0.458", "H -2.202 -3.168 -2.086", "H -2.640 -2.174 -0.684", "H 1.093 3.887 2.138", "H 1.118 1.475 -2.123", "H 0.133 2.615 -0.591", "H 0.007 -0.299 -2.182", "H 1.962 0.141 -2.227", "H 3.412 -1.691 -2.098", "H 2.105 -1.619 -1.262"]}, "run_times": ["search by a learned potential (OrbMol-v2) plus a model of solvation (36 atoms): 1,061 s on 32 vCPUs (AMD EPYC).", "convergence of saddles, with the descents to their ends, by B3LYP-D4 in C-PCM water, in PySCF, 2 runs (36 atoms): 1,306 to 2,297 s each on 16 vCPUs (AMD EPYC, Intel Xeon).", "relaxation of the lowest candidates by B3LYP-D4 in C-PCM water, in PySCF, 4 runs (36 atoms): 390 to 921 s each on 16 vCPUs (AMD EPYC, Intel Xeon).", "vibrations by B3LYP-D4 in C-PCM water, in PySCF, 6 runs (36 atoms): 1,261 to 1,795 s each on 32 vCPUs (AMD EPYC).", "def2-TZVPD single points in PySCF, in four functionals in SMD water, and in ωB97M-V also in C-PCM and a vacuum, 6 runs (36 atoms): 1,241 to 1,569 s each on 8 vCPUs (AMD EPYC, Intel Xeon).", "search by a learned potential (OrbMol-v2) plus a model of solvation, 4 runs (17 to 19 atoms): 192 to 799 s each on 16 vCPUs (AMD EPYC).", "relaxation of the lowest candidates by B3LYP-D4 in C-PCM water, in PySCF, 2 runs (17 atoms): 175 to 213 s each on 8 vCPUs (AMD EPYC).", "vibrations by B3LYP-D4 in C-PCM water, in PySCF, 4 runs (17 to 19 atoms): 191 to 227 s each on 16 vCPUs (AMD EPYC).", "relaxation of the lowest candidates by B3LYP-D4 in C-PCM water, in PySCF, 4 runs (2 to 19 atoms): 12 to 205 s each on 4 vCPUs (AMD EPYC, Intel Xeon).", "def2-TZVPD single points in PySCF, in four functionals in SMD water, and in ωB97M-V also in C-PCM and a vacuum, 6 runs (2 to 19 atoms): 5 to 358 s each on 4 vCPUs (AMD EPYC).", "search by a learned potential (OrbMol-v2) plus a model of solvation, 2 runs (2 atoms): 11 to 13 s each on 4 vCPUs (AMD EPYC).", "vibrations by B3LYP-D4 in C-PCM water, in PySCF, 2 runs (2 atoms): 4 to 7 s each on 4 vCPUs (AMD EPYC)."]}